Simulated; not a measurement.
{"material": "amorphous SiO₂/largely crystalline HfO₂ with an oxide layer of 50% Eu and 50% Rb", "family": "dipole layers between amorphous silica and largely crystalline hafnia", "design": {"dopant": "Eu", "codopant": "Rb", "share": 50}, "added_cations_1e14_per_cm2": {"Eu": 3.63, "Rb": 3.63}, "method": "Learned potentials made this structure. NEP89 quenched the two films, and PET-MAD relaxed them, and then, with every mass set to 25 u, melted the middle of the stack at 5000 K, held it at 3200 K for 4.5 ps, cooled it to 1400 K in 9 ps and then to 100 K, and relaxed it. r²SCAN in VASP at 420 eV (PAW, Γ point, dipole correction) then relaxed it for up to 12 steps, towards 0.12 eV/Å. Atoms tagged 0 stayed where the potentials put them, and those tagged 2 moved as one body. A threshold shift is the vacuum step of a blank, which is the same stack with a layer of HfO₂, less this stack's. The learned potential is poor for open 4f shells, so it melted Y in place of Eu, and only the DFT relaxation tells the two apart. There Eu is trivalent, with its 4f electrons held in the core, so their levels are left out of the gap. Our DFT code has no PAW file of Eu, Gd or Yb with 4f in the core, so VASP calculated these cells. The undoped ones are our DFT code's.", "check_against_measurements": "This method missed its check: for six elements, differences between mean shifts were 0.32 V off, where 0.25 was allowed and predicting no change gives 0.44. That supports a large change's direction, and not its size. The other quantities are unchecked. No measured shift was compared for Eu. No measured shift was compared for Rb.", "limits": "There is no silicon channel, gate metal or fixed charge, and the layer was put at the interface by hand. The potentials have no explicit long-range electrostatics. PET-MAD's energies favour large dipoles more than r²SCAN's do, so it probably exaggerates differences between layers. The slab's free faces can set its gap. The melt's height is fixed by an assumed volume for each oxide, which the added thickness mostly repeats.", "note": "This is one small glass. Its step scatters from glass to glass by 0.6 to 1.2 V, depending on the layer, so only the mean of many is a prediction. A state's shares are of its weight inside VASP's PAW spheres, and another division would give other shares.", "zero_of_the_shifts": "The blank only adds HfO₂ to HfO₂, which should shift nothing, yet its vacuum step lies 0.26 ± 0.05 V from that of the stack with no layer, for an unknown cause. So the zero of these shifts is unsure by about that much, and those from the blank were mostly more negative than the measured ones.", "threshold_shift_of_all_cells_V": {"mean": -1.35, "standard_error": 0.097, "cells": 124, "mean_from_the_stack_with_no_layer": -1.085}, "r2SCAN": {"vacuum_step_hafnia_less_silica_eV": -0.756, "slab_gap_eV": 3.817, "highest_filled_state_shares": {"Si": 0.02, "O": 0.97, "Hf": 0.0, "Eu": 0.0, "Rb": 0.01}, "lowest_empty_state_shares": {"Si": 0.0, "O": 0.16, "Hf": 0.83, "Eu": 0.02, "Rb": 0.0}, "threshold_shift_V": -0.849, "largest_force_left_eV_per_angstrom": 0.153, "dopants": {"Eu": {"effective_coordination_number": 5.14, "oxygen_bond_angstrom": 2.307, "share_of_its_oxygens_on_Si": 0.29, "share_of_its_oxygens_on_Hf": 0.76}, "Rb": {"effective_coordination_number": 6.08, "oxygen_bond_angstrom": 2.932, "share_of_its_oxygens_on_Si": 0.88, "share_of_its_oxygens_on_Hf": 0.21}}, "Si_O_Si_bridges": 43, "oxygens_on_one_Si": 10, "O_O_bonds": 0}, "structure_from_the_learned_potentials": {"cell_angstrom": [10.5, 10.5, 30.0], "elements": "Si Si O O Si O O Si O Si Si Si O O O O Si Si O O O O Si O O O O O Si O Si O O O O O Si O Si O Si O O O O O O O O O Si O Si Si Si Si O Si O O O O O Si Si O O O O O O Si O Hf O Hf O O O O O O O O O Hf O Hf Hf O O O O O O Hf Hf O Hf Hf O O O O O O Hf Hf O Hf Hf Hf O O Hf O Hf O O Hf O Hf O O Hf Hf O Hf O O O O O O Hf O O O O Hf O Hf O O O O O O O O Eu O O Rb Rb Eu Eu Eu Rb Rb", "tags": "0110000100011010001011010101101001010110101110000001011100011110110101012221211111212112122112121111211222211121222122222222121122211122112211111111111111111111", "positions_angstrom": [[4.136, 7.156, 6.608], [8.967, 0.884, 12.4], [10.153, 2.711, 10.408], [8.192, 3.64, 8.927], [0.783, 10.255, 6.26], [3.46, 0.611, 9.292], [5.888, 6.121, 8.827], [4.287, 6.336, 12.03], [10.328, 5.417, 8.205], [1.398, 2.364, 6.754], [1.23, 7.497, 6.179], [9.811, 5.905, 14.028], [9.385, 9.935, 11.699], [1.045, 3.868, 6.33], [2.788, 2.826, 10.566], [9.166, 0.664, 9.125], [3.33, 0.616, 7.685], [4.938, 7.411, 9.224], [5.129, 2.391, 10.5], [4.761, 0.127, 7.146], [8.141, 0.491, 13.76], [1.363, 3.94, 17.147], [5.347, 4.935, 7.805], [3.821, 0.544, 11.941], [4.253, 4.158, 8.714], [10.056, 10.251, 15.559], [7.31, 9.97, 7.361], [1.145, 6.274, 10.241], [0.038, 9.314, 10.695], [4.71, 5.647, 6.489], [8.56, 3.199, 10.521], [0.608, 2.029, 8.135], [0.932, 1.259, 5.625], [0.822, 0.154, 10.145], [3.703, 7.352, 8.167], [2.716, 6.565, 12.394], [5.804, 9.42, 7.43], [4.437, 4.866, 11.329], [10.292, 2.857, 14.179], [8.168, 1.87, 6.98], [0.04, 1.447, 9.503], [9.794, 10.191, 6.857], [10.244, 1.738, 12.96], [8.041, 1.749, 11.374], [5.33, 6.535, 13.209], [0.265, 6.257, 5.736], [1.03, 7.616, 7.809], [5.348, 8.243, 6.362], [2.071, 10.156, 7.279], [5.714, 8.797, 8.933], [7.937, 3.423, 7.353], [9.719, 4.282, 13.787], [8.584, 0.428, 7.604], [3.729, 1.429, 10.671], [4.152, 3.695, 10.26], [1.277, 6.903, 11.752], [6.418, 3.913, 7.176], [10.377, 4.962, 6.643], [2.784, 7.264, 5.752], [4.623, 7.411, 10.8], [0.028, 6.46, 12.64], [8.091, 4.354, 11.433], [1.721, 1.462, 16.695], [0.256, 6.779, 8.974], [2.071, 2.931, 16.073], [1.16, 8.536, 11.577], [2.973, 2.084, 7.055], [9.915, 8.091, 9.708], [0.846, 8.879, 5.409], [1.35, 2.946, 14.602], [8.918, 4.305, 6.398], [8.74, 0.691, 15.337], [3.48, 0.196, 24.527], [10.1, 7.194, 23.063], [5.966, 1.944, 22.763], [2.677, 6.227, 19.883], [5.964, 5.444, 22.77], [5.823, 2.887, 18.194], [4.225, 9.366, 18.327], [10.028, 3.526, 20.913], [4.421, 6.125, 16.118], [6.146, 8.846, 19.916], [0.715, 8.942, 22.771], [6.656, 4.372, 16.088], [0.712, 5.445, 22.776], [3.929, 7.993, 16.858], [6.91, 1.055, 19.781], [2.187, 1.945, 24.155], [8.586, 1.906, 20.37], [8.728, 3.693, 24.532], [8.689, 1.95, 22.568], [7.507, 6.537, 20.541], [9.793, 0.207, 20.88], [3.442, 1.951, 22.571], [9.888, 7.39, 20.869], [10.1, 3.694, 23.06], [7.71, 3.857, 17.869], [0.909, 5.428, 19.655], [4.79, 4.424, 17.159], [4.948, 2.046, 19.898], [5.965, 8.943, 22.768], [0.959, 0.19, 18.776], [9.151, 5.298, 18.24], [3.44, 8.942, 22.574], [3.478, 3.694, 24.53], [8.686, 5.443, 22.575], [2.186, 5.443, 24.16], [7.872, 8.449, 20.706], [4.569, 6.993, 20.824], [4.13, 9.012, 20.288], [2.186, 8.942, 24.158], [1.054, 9.997, 16.843], [8.729, 0.197, 24.522], [8.727, 7.194, 24.533], [7.435, 8.942, 24.156], [0.396, 8.343, 17.862], [10.103, 0.194, 23.055], [6.287, 3.693, 24.581], [3.437, 5.443, 22.573], [7.437, 1.945, 24.152], [3.477, 7.193, 24.528], [4.853, 0.195, 23.057], [6.29, 0.196, 24.581], [1.037, 3.692, 24.587], [5.881, 5.359, 20.15], [7.435, 5.443, 24.158], [7.592, 0.494, 16.397], [9.335, 5.352, 20.282], [1.04, 0.195, 24.581], [1.037, 7.196, 24.591], [6.287, 7.194, 24.584], [6.399, 5.493, 18.261], [7.628, 3.97, 20.026], [2.557, 9.062, 15.934], [4.849, 3.694, 23.056], [8.689, 8.94, 22.573], [5.129, 3.672, 20.998], [4.053, 5.004, 19.057], [0.715, 1.946, 22.768], [4.85, 7.192, 23.057], [4.58, 0.291, 20.95], [0.259, 9.079, 19.73], [2.15, 8.249, 20.215], [8.662, 9.077, 19.05], [9.302, 2.255, 15.337], [5.923, 8.32, 16.421], [3.156, 2.22, 19.243], [3.639, 3.259, 15.98], [8.324, 6.502, 14.13], [0.225, 6.239, 15.285], [6.744, 9.792, 17.959], [2.656, 6.869, 18.006], [9.177, 2.416, 18.521], [1.962, 10.459, 13.559], [6.312, 3.251, 13.318], [0.588, 6.092, 17.339], [1.109, 2.438, 18.838], [6.436, 6.5, 15.193], [6.126, 9.869, 11.746], [7.778, 6.831, 11.364]]}, "structure_after_r2SCAN": {"cell_angstrom": [10.5, 10.5, 30.0], "elements": "Si Si O O Si O O Si O Si Si Si O O O O Si Si O O O O Si O O O O O Si O Si O O O O O Si O Si O Si O O O O O O O O O Si O Si Si Si Si O Si O O O O O Si Si O O O O O O Si O Hf O Hf O O O O O O O O O Hf O Hf Hf O O O O O O Hf Hf O Hf Hf O O O O O O Hf Hf O Hf Hf Hf O O Hf O Hf O O Hf O Hf O O Hf Hf O Hf O O O O O O Hf O O O O Hf O Hf O O O O O O O O Eu O O Rb Rb Eu Eu Eu Rb Rb", "tags": "0110000100011010001011010101101001010110101110000001011100011110110101012221211111212112122112121111211222211121222122222222121122211122112211111111111111111111", "positions_angstrom": [[4.136, 7.156, 6.608], [8.753, 0.789, 12.267], [10.124, 2.733, 10.415], [8.192, 3.64, 8.927], [0.783, 10.255, 6.26], [3.46, 0.611, 9.292], [5.888, 6.121, 8.827], [4.181, 6.305, 12.001], [10.328, 5.417, 8.205], [1.398, 2.364, 6.754], [1.23, 7.497, 6.179], [9.677, 5.749, 13.908], [9.212, 9.86, 11.586], [1.045, 3.868, 6.33], [2.802, 2.733, 10.6], [9.166, 0.664, 9.125], [3.33, 0.616, 7.685], [4.938, 7.411, 9.224], [5.15, 2.401, 10.463], [4.761, 0.127, 7.146], [7.902, 0.381, 13.61], [1.124, 3.589, 17.085], [5.347, 4.935, 7.805], [3.931, 0.503, 11.975], [4.253, 4.158, 8.714], [9.748, 10.031, 15.445], [7.31, 9.97, 7.361], [1.167, 6.288, 10.222], [-0.051, 9.295, 10.668], [4.71, 5.647, 6.489], [8.523, 3.229, 10.513], [0.608, 2.029, 8.135], [0.932, 1.259, 5.625], [0.771, 0.154, 10.203], [3.703, 7.352, 8.167], [2.624, 6.568, 12.412], [5.804, 9.42, 7.43], [4.328, 4.83, 11.332], [10.082, 2.699, 14.096], [8.168, 1.87, 6.98], [0.03, 1.465, 9.517], [9.794, 10.191, 6.857], [10.044, 1.584, 12.887], [7.948, 1.774, 11.268], [5.2, 6.502, 13.211], [0.265, 6.257, 5.736], [1.03, 7.616, 7.809], [5.348, 8.243, 6.362], [2.071, 10.156, 7.279], [5.714, 8.797, 8.933], [7.937, 3.423, 7.353], [9.515, 4.126, 13.708], [8.584, 0.428, 7.604], [3.822, 1.364, 10.684], [4.11, 3.66, 10.245], [1.183, 6.871, 11.751], [6.418, 3.913, 7.176], [10.377, 4.962, 6.643], [2.784, 7.264, 5.752], [4.547, 7.369, 10.785], [-0.099, 6.317, 12.531], [8.024, 4.4, 11.4], [1.503, 1.103, 16.453], [0.256, 6.779, 8.974], [1.845, 2.618, 15.986], [1.01, 8.505, 11.626], [2.973, 2.084, 7.055], [9.887, 8.072, 9.661], [0.846, 8.879, 5.409], [1.138, 2.782, 14.516], [8.918, 4.305, 6.398], [8.485, 0.529, 15.197], [3.158, -0.118, 24.357], [9.778, 6.879, 22.894], [5.644, 1.63, 22.594], [2.398, 5.922, 19.763], [5.642, 5.129, 22.601], [5.546, 2.58, 18.118], [3.902, 9.051, 18.194], [9.732, 3.197, 20.746], [4.182, 5.823, 16.063], [5.834, 8.501, 19.772], [0.393, 8.628, 22.602], [6.395, 4.021, 16.001], [0.39, 5.13, 22.607], [3.617, 7.69, 16.726], [6.598, 0.737, 19.695], [1.865, 1.63, 23.986], [8.272, 1.594, 20.249], [8.406, 3.378, 24.362], [8.367, 1.635, 22.398], [7.214, 6.231, 20.377], [9.504, -0.082, 20.719], [3.12, 1.637, 22.402], [9.58, 7.091, 20.693], [9.778, 3.379, 22.891], [7.418, 3.521, 17.768], [0.638, 5.095, 19.571], [4.523, 4.111, 17.065], [4.654, 1.73, 19.804], [5.643, 8.628, 22.598], [0.667, -0.1, 18.594], [8.858, 4.966, 18.133], [3.118, 8.627, 22.405], [3.156, 3.379, 24.36], [8.364, 5.128, 22.406], [1.864, 5.128, 23.99], [7.569, 8.14, 20.537], [4.26, 6.675, 20.678], [3.828, 8.692, 20.143], [1.864, 8.628, 23.989], [0.782, 9.716, 16.675], [8.407, -0.118, 24.352], [8.405, 6.879, 24.364], [7.113, 8.628, 23.986], [0.105, 8.073, 17.703], [9.781, -0.12, 22.885], [5.965, 3.378, 24.412], [3.115, 5.128, 22.404], [7.115, 1.63, 23.982], [3.155, 6.878, 24.359], [4.531, -0.12, 22.888], [5.968, -0.119, 24.412], [0.715, 3.378, 24.418], [5.594, 5.048, 20.018], [7.113, 5.128, 23.989], [7.248, 0.311, 16.161], [9.032, 5.051, 20.153], [0.718, -0.12, 24.412], [0.715, 6.881, 24.422], [5.965, 6.88, 24.414], [6.124, 5.191, 18.128], [7.335, 3.667, 19.917], [2.308, 8.793, 15.767], [4.527, 3.379, 22.886], [8.367, 8.625, 22.404], [4.814, 3.378, 20.852], [3.77, 4.709, 18.925], [0.393, 1.631, 22.598], [4.528, 6.877, 22.888], [4.266, -0.036, 20.8], [-0.029, 8.801, 19.554], [1.842, 7.939, 20.058], [8.354, 8.806, 18.894], [9.078, 2.079, 15.244], [5.585, 8.123, 16.235], [2.901, 1.884, 19.08], [3.416, 2.929, 15.889], [8.21, 6.383, 14.102], [0.162, 6.024, 15.126], [6.429, 9.6, 17.83], [2.373, 6.585, 17.892], [8.813, 2.072, 18.384], [1.83, 10.544, 13.438], [6.189, 3.139, 13.138], [0.312, 5.789, 17.223], [0.796, 2.201, 18.863], [6.283, 6.214, 15.202], [5.46, 9.515, 13.563], [7.656, 6.962, 11.342]]}, "run_times": ["melt and quench of 2 cells with the learned potential PET-MAD, 64 runs (160 atoms): 1,997 to 6,272 s each on 4 vCPUs (AMD EPYC, Intel Xeon).", "r²SCAN relaxation in VASP, 124 runs (160 atoms): 859 to 5,820 s each on 16 vCPUs (AMD EPYC, Intel Xeon).", "HSE06 single point in VASP, 4 runs (160 atoms): 1,174 to 1,704 s each on 16 vCPUs (AMD EPYC).", "r²SCAN relaxation in VASP, with no result as it passed its time limit: 24,004 s on 16 vCPUs (AMD EPYC)."]}